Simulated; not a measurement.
{"formula": "LaCo6As4", "space_group": "P-6m2", "property": "altermagnetism and spin splitting", "method": {"name": "r²SCAN", "program": "dft", "known_error": "Its classing of a given order agreed with a second analysis for all 137 antiferromagnets in our tests, so it is as sure as the calculated order and structure."}, "notes": ["The remaining notes are on the crystal's structure and ground state.", "r²SCAN puts the magnetic metals Cr, Fe and Co too low in energy beside many of their compounds, so one that has been made can seem unstable, most of all where that element is among its competing phases.", "r²SCAN can give a metal moments that are too large, or that the real one lacks, and can choose the wrong order."], "caution": "The crystal's structure or ground state is in some doubt; see the notes after the results.", "structure": {"cell": {"a": 6.824, "c": 3.838}, "sites": [["La", "1a", 0, 0, 0], ["Co", "3j", 0.5375, 0.4625, 0], ["Co", "3k", 0.2086, 0.7914, 0.5], ["As", "1c", "1/3", "2/3", 0], ["As", "3k", 0.8097, 0.1903, 0.5]], "relaxed_in": "r²SCAN", "starting_structure": "a calculated one from the Alexandria database"}, "values": {"is_altermagnet": false, "largest_spin_moment_within_a_sphere_μB": 1.39}, "ground_state": {"method": "r²SCAN", "program": "dft", "energy_above_hull_meV_per_atom": 129, "magnetic_order": "antiferromagnetic"}, "notes_on_the_results": {"notes": ["In the calculated order, spins are parallel out to 2.55 Å, and opposed in 2/3 of the Co1–Co1 pairs at 2.64 Å and in none of the Co1–Co2 pairs at 2.85 Å. An element's sites are numbered as they come in the structure. The real crystal's pattern can be another.", "It isn't an altermagnet, since a translation takes one spin's atoms to the other's, which makes the two spins' bands the same at every k-point. None of the orders that were searched is one.", "The remaining notes are on the crystal's structure and ground state.", "In its magnetic order, a distortion shifts atoms by up to 0.02 Å, which is averaged out in the structure that is given."]}}